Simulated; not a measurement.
{"formula": "C11H13BrN2O2", "space_group": "P2_1", "property": "effective masses", "method": {"name": "r²SCAN+rVV10 without spin–orbit coupling or phonons, as the bare bands' conductivity masses, averaged over each edge's carriers at 300 K", "program": "The DFT code and BoltzTraP2 26.3.1"}, "notes": ["A carrier's mass is the harmonic mean over directions.", "The distance to the next band is the least at one k-point, among the states within 0.1 eV of the edge.", "Values are capped at 50 mₑ. A heavier mass is only rough, and the interpolation's noise can make it far too light.", "Coordinates of k are in the reciprocal axes of the conventional cell.", "The remaining notes are on the crystal's structure and ground state.", "In a crystal of molecules, the gap in r²SCAN+rVV10 was typically 35 to 45% narrower than by G₀W₀ in our tests."], "caution": "Some of these results are doubtful; see the notes after them.", "structure": {"cell": {"a": 7.499, "b": 5.329, "c": 14.343, "beta": 101.89}, "sites": [["C", "2a", 0.0126, 0, 0.1593], ["C", "2a", 0.0123, 0.7167, 0.8996], ["C", "2a", 0.1392, 0.3563, 0.8319], ["C", "2a", 0.1835, 0.793, 0.9493], ["C", "2a", 0.2036, 0.98, 0.1993], ["C", "2a", 0.2853, 0.1801, 0.164], ["C", "2a", 0.293, 0.7741, 0.2629], ["C", "2a", 0.3092, 0.4321, 0.8808], ["C", "2a", 0.3617, 0.843, 0.3679], ["C", "2a", 0.3316, 0.6472, 0.9388], ["C", "2a", 0.5, 0.0534, 0.382], ["H", "2a", 0.1141, 0.7692, 0.4062], ["H", "2a", 0.1452, 0.0782, 0.3906], ["H", "2a", 0.1252, 0.1912, 0.7867], ["H", "2a", 0.1822, 0.4725, 0.0669], ["H", "2a", 0.2005, 0.961, 0.9928], ["H", "2a", 0.1984, 0.6173, 0.2609], ["H", "2a", 0.2563, 0.9323, 0.4875], ["H", "2a", 0.271, 0.6379, 0.6488], ["H", "2a", 0.4279, 0.6776, 0.4045], ["H", "2a", 0.4119, 0.7008, 0.2388], ["H", "2a", 0.4275, 0.231, 0.1757], ["H", "2a", 0.4284, 0.3247, 0.8736], ["H", "2a", 0.4672, 0.7012, 0.9756], ["O", "2a", 0.3639, 0.5005, 0.6595], ["O", "2a", 0.4846, 0.2441, 0.4266], ["N", "2a", 0.1562, 0.3216, 0.1049], ["N", "2a", 0.2107, 0.9116, 0.4153], ["Br", "2a", 0.0553, 0.9097, 0.622]], "relaxed_in": "r²SCAN+rVV10", "starting_structure": "a measured one from the Crystallography Open Database"}, "values": {"electron_mass_mₑ": 2.2, "electron_masses_by_direction_mₑ": {"along a": 1.3, "along b": 1.7, "normal to the ab plane": "over 50"}, "electron_density_of_states_mass_mₑ": 4.1, "effective_density_of_conduction_states_at_300_K_per_cm3": 2.1e+20, "conduction_bottom_at": "near k = (0, 0.44, 0)", "distance_to_the_next_conduction_band_eV": 0.0, "hole_mass_mₑ": 7.6, "hole_masses_by_direction_mₑ": {"along b": 2.6, "along a": "over 50", "normal to the ab plane": "over 50"}, "hole_density_of_states_mass_mₑ": 14, "effective_density_of_valence_states_at_300_K_per_cm3": 1.3e+21, "valence_top_at": "near k = (0.5, 0.43, −0.5)", "distance_to_the_next_valence_band_eV": 0.0}, "ground_state": {"method": "r²SCAN+rVV10", "program": "dft", "energy_above_hull_meV_per_atom": 155, "magnetic_order": "none"}, "notes_on_the_results": {"notes": ["Electrons, whose edge lies at a point near k = (0, 0.44, 0): 1.26 mₑ along a, 1.68 along b and 320 normal to the ab plane, with a harmonic mean of 2.16. Their density-of-states mass, with all bands and valleys, is 4.12 mₑ. At the edge's own wavevector, the next band lies 0.04 eV higher. Among the states within 0.1 eV of the edge, that vertical distance falls to zero.", "The valence band comes within 0.02 eV of its top at a point near k = (0, 0.44, 0) too.", "Holes, whose edge lies at a point near k = (0.5, 0.43, −0.5): 2.58 mₑ along b, 170 along a and 930 normal to the ab plane, with a harmonic mean of 7.61. Their band comes within 0.02 eV of that edge at a point near k = (0, 0.44, 0), where the gap counts as direct. Their density-of-states mass, with all bands and valleys, is 13.9 mₑ. At the edge's own wavevector, the next band lies 0.05 eV lower. Among the states within 0.1 eV of the edge, that vertical distance falls to zero."], "on_the_method": {"known_error": "We have no test on crystals of molecules or on bands as narrow as its holes', whose masses depend strongly on the functional, and whose real carriers often hop as small polarons."}}, "run_times": {"this_property": ["r²SCAN+rVV10 single point with band energies, 6 runs (58 atoms, 18 k-points): from 12 s (bands at 2 k-points) to 97 s (bands at 320 k-points) on 16 vCPUs (AMD EPYC), summing to 6.1 min.", "BoltzTraP2, band interpolation and Boltzmann transport (58 atoms, 6 bands, 427 irreducible k-points): 3 s on 4 vCPUs (AMD EPYC).", "Together these used 98 vCPU-minutes."]}}